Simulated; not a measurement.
{"formula": "Mg2V2O7", "space_group": "P2_1/c", "property": "point defect", "of": {"defect": "Si on V's site", "site": ["V", "4e", 0.1931, 0.02, 0.8143]}, "method": {"name": "r²SCAN supercell at one k-point, searched from several starting structures in PBEsol, relaxed in VASP, given its energies by single points in our DFT code, corrected for its size, and set against HSE06's band edges", "program": "VASP 6.6.1 for the supercells' structures, with our DFT code for their energies, our DFT code for the band edges and the permittivity, and pydefect 0.10.1 for the correction", "known_error": "Twenty-four acceptors' levels were 0.26 eV from measured ones on average, and mostly too deep, and localised holes were up to 0.8 eV too deep; formation energies were 0.5 eV off for Schottky and Frenkel pairs, nearly all in halides, and a like calculation of neutral oxygen vacancies was 0.8 eV off. All those tests but the oxygen vacancies' had VASP's energies for the supercells, and not our DFT code's. The cells weren't relaxed again in our DFT code, which would usually change the energies only slightly. A capture's relaxation and emission peak are more sensitive to that."}, "notes": ["Only the nearest neighbours are listed, so longer bonds may be left out. In such a compound of V, HSE06's gap may be too wide as well as too narrow, and the levels' depths err with it. The edges' error also passes into the formation energies of charged states, and of those with a shallow or localised carrier.", "The remaining notes are on the crystal's structure and ground state.", "In our tests on thirteen oxides of pentavalent V, the gap in r²SCAN was from 13% narrower than the measured one to 30% wider, and more often wider."], "caution": "Some of these results are doubtful; see the notes after them.", "structure": {"cell": {"a": 6.602, "b": 8.388, "c": 9.457, "beta": 100.71}, "sites": [["Mg", "4e", 0.1469, 0.1215, 0.4637], ["Mg", "4e", 0.3077, 0.1105, 0.1811], ["V", "4e", 0.1931, 0.02, 0.8143], ["V", "4e", 0.3595, 0.7419, 0.0308], ["O", "4e", 0.0288, 0.0781, 0.2472], ["O", "4e", 0.149, 0.6216, 0.9956], ["O", "4e", 0.1718, 0.1309, 0.9598], ["O", "4e", 0.2519, 0.1406, 0.6845], ["O", "4e", 0.3226, 0.6278, 0.652], ["O", "4e", 0.3917, 0.6297, 0.3767], ["O", "4e", 0.4295, 0.1307, 0.399]], "relaxed_in": "r²SCAN", "starting_structure": "a measured one from the Crystallography Open Database"}, "values": {"host_band_gap_eV": 4.78, "stable_charges": [0, -1], "further_charges_may_be_stable": true, "transition_levels": [{"charges": "0/-1", "above_valence_band_eV": 1.88, "below_conduction_band_eV": 2.91, "kind": "hole localised at the defect"}], "formation_energy_with_fermi_level_at_valence_band_top_eV": {"0": 1.76, "-1": 3.64}, "formation_energy_with_fermi_level_in_mid_gap_eV": 1.24, "growth_for_these_energies": {"favours_the_defect": "most", "chemical_potentials_from_elements_at_0_K_eV": {"Si": -6.86, "V": -6.25}, "in_equilibrium_with": ["O₂ gas at 1000 K and 1 bar", "solid Mg₃V₂O₈ from the Materials Project", "solid SiO₂ from the Materials Project"]}, "unpaired_electrons": {"0": 1, "-1": 0}, "capture_of_a_carrier": {"charge_before": 0, "captures": "electron", "zero_phonon_line_eV": 2.91, "relaxation_energy_eV": 1.07, "mean_phonon_energy_meV": 72, "huang_rhys_factor": 15.0, "classical_barrier_to_nonradiative_capture_eV": 0.79, "emission_peak_if_radiative_eV": 1.83, "emission_width_at_300_K_eV": 0.69}}, "ground_state": {"method": "r²SCAN", "program": "our DFT code", "energy_above_hull_meV_per_atom": 0, "magnetic_order": "none"}, "notes_on_the_results": {"notes": ["Charges from +3 to −1 were calculated, in a supercell of 88 atoms whose images lie 10.5 Å apart. There, at one mean-value k-point, away from Γ, VASP relaxed 18 defect structures with PBEsol, and then, with r²SCAN, the best at each charge that the defect held. A relaxation stops, often at its first step in the second functional, once it is predicted to gain under 4 meV more in the first or 8 meV in the second, and that gain is counted. One that runs out of steps may have up to 50 meV left. The size correction (after Kumagai and Oba) uses a static permittivity of 7.2 to 9.2 by axis. Of two sites it is on the one that is lowest at a charge of −1, by 0.41 eV in PBEsol. Its other charges were started only there, and on another site its levels may differ.", "Aligned by the mean electrostatic potential, HSE06's valence-band top lies 0.71 eV below r²SCAN's, and its conduction-band bottom 0.55 eV above r²SCAN's, whose gap is 3.52 eV with the supercell's settings. Unless it is said below, a deep level stays put while those edges move, so its depth changes by that edge's shift.", "The formation energies and levels are from single points in our DFT code with r²SCAN, at the same k-point, on the structures that VASP relaxed: the perfect cell's and the defect's at charges of +1, 0 and −1, and also as the trapped hole distorts it. The elements' energies are our DFT code's too, as the chemical potentials are. The structures, the spins, the orbitals that decide which states count and the relaxation that follows a capture are VASP's. So are r²SCAN's own gap and band edges above, and the energy by which the perfect crystal traps a carrier, which therefore compares only roughly with the energies here.", "At the level (0/−1) the hole is localised on a single O (one with 2 Mg and 1 Si neighbours). Its energy is taken from the orbital that it empties, in the distorted cell with that orbital filled, since r²SCAN would spread it out, and moves with the valence-band top from r²SCAN to HSE06. It isn't known whether the defect can turn positive, since no starting structure put a second hole into the first one's distortion.", "At a charge of −1, it has 4 O at 1.63 to 1.76 Å, where V had 4 O at 1.69 to 1.83 Å. At a charge of 0 the defect has the localised hole. 76% of its orbital is on one O, with 14% in all on two more O nearby. The first O's bond to Si, of 1.64 Å, lengthens by 0.07 Å, and its 2 bonds to Mg, of 2.01 Å, lengthen by between 0.11 and 0.21 Å.", "At a charge of 0 the defect can capture an electron from the conduction-band bottom, which frees 2.91 eV. The atoms then move, by 1.7 amu^½ Å in mass-weighted distance, and give 1.07 eV to phonons, so the emission peaks at 1.83 eV. Of that relaxation, 0.31 eV is the correction for the cell's size, mostly for the ions' polarisation beyond it. The motion and its forces are only those within the cell. By the forces that set off that motion, the phonons' mean energy is 72 meV, and so the Huang–Rhys factor is 15. That makes the band 0.65 eV wide at half its height in the cold, and 0.69 eV at 300 K. The two states' parabolas cross 0.79 eV up, which is the classical barrier to capture without light. Any error in HSE06's gap passes into these energies. Stiff modes rule the phonons' mean energy, so the Huang–Rhys factor is a lower bound. The electron is taken from its band's edge, though by this method it first traps itself in this crystal, by 0.86 eV, which would lower the zero-phonon line by as much. In our tests in GaN, this method's emission peaks were 0.15 to 0.9 eV too low.", "These further numbers aren't settled. A state at a charge of +1 isn't counted, since this method can't put a further, loosely held hole on the same footing as the trapped first one. If it is counted, then by r²SCAN's own states, at +1, 0 and −1, without the trapped one, (+1/0) lies 0.66 eV above the valence-band top.", "By this method a hole also traps itself in the perfect crystal, by 0.53 eV, so no more than the rest of its depth binds it to the defect.", "O₂ is taken as no richer than at 1000 K and 1 bar, and all else is at 0 K. With the Fermi level less than 1.15 eV below the conduction-band bottom its energy is below zero, so it would form until it had pushed the Fermi level back."]}, "run_times": {"this_property": ["Our DFT code, r²SCAN single point (44 atoms, 24 k-points): 8 s on 16 vCPUs (AMD EPYC).", "Our DFT code, HSE06 single point with band energies (44 atoms, 12 k-points, bands at 3 k-points): 3.8 min on 16 vCPUs (AMD EPYC).", "Our DFT code, r²SCAN single point with band energies (44 atoms, 36 k-points, bands at 4 k-points): 12 s on 16 vCPUs (AMD EPYC).", "Our DFT code, r²SCAN DFPT Γ-point phonons, permittivity and Born charges with their ground state (44 atoms, 24 k-points, further k-points of its own for the field's response): 3.5 min on 16 vCPUs (AMD EPYC).", "pydefect, finite-size charge corrections, 25 runs: 2 to 5 s each on 4 vCPUs, summing to 62 s.", "Our DFT code, r²SCAN single point, 5 runs (88 atoms, 1 k-point): from 31 s (charged cell) to 4.7 min (spin-polarised) on 4 vCPUs, summing to 8.5 min.", "Our DFT code, r²SCAN single point with band energies (44 atoms, 36 k-points, bands at 12 k-points): 39 s on 4 vCPUs (Intel Xeon).", "Its runs, timed or not, include those on the perfect crystal, and any on an element, but not those behind its hull of competing phases."]}}